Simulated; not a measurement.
{"formula": "Li2UZr2Se6", "space_group": "C2/m", "property": "magnetic ground state among collinear orders", "method": {"name": "r²SCAN", "program": "dft", "known_error": "On compounds of Ce, Yb and the actinides in our tests, it told rightly whether a magnet has a net moment or is an antiferromagnet in 29 of 41, and gave moments to 30 of 43 that have no magnetic order. Its competing phases and elements may have used any of our builds. Put on one zero, their energies agreed within 0.13 meV per atom in nine of ten, but about one magnetic run in fifty ended in another state."}, "notes": ["The moments are spins alone, and a site's is that within a sphere whose radius is about 0.4 of its atom's shortest bond.", "The values with spin–orbit coupling rest on a further run, with no atom moved and the spins started along c. All the others leave it out. A small change in an actinide's spin doesn't show that the coupling matters little.", "A partly filled 5f shell has several states in r²SCAN, and a calculation can end in one that is up to 0.1 eV per atom above the lowest, with another gap and another ranking of the magnetic orders. In our tests, r²SCAN's volumes for metals with moments on uranium ran from 4% too small to 7% too large.", "The moments on uranium are the spins alone, without the orbital moment, which opposes the spin and is usually as large or larger. The real moments on uranium, and their order, may be quite different, and in many such metals they vanish.", "DFT can miss strong correlation in the 5f bands of uranium, so the real states at the Fermi level may be quite different.", "r²SCAN can give a metal moments that are too large, or that the real one lacks, and can choose the wrong order."], "caution": "Some of these results are doubtful; see the notes after them.", "values": {"magnetic_order": "antiferromagnetic", "kind_of_order_is_decided_in_this_method": false, "net_moment_μB_per_formula_unit": 0.0, "site_moments_μB": {"U": [2.4, -2.4], "Zr": [0.26, -0.26]}, "with_spin_orbit": {"sizes_of_spin_moments_μB": {"U": 2.25, "Zr": 0.28}}, "without_it_on_the_same_k_points": {"sizes_of_spin_moments_μB": {"U": 2.4, "Zr": 0.27}}, "list_of_orders": [{"order": "the ground state's order (spins opposed in none of the U–U pairs at 6.73 Å, none at 6.78 Å and all at 6.92 Å)", "energy_meV_per_magnetic_atom": -2.9}, {"order": "parallel spins", "energy_meV_per_magnetic_atom": 0}, {"order": "spins opposed in none of the U–U pairs at 6.73 Å, all at 6.78 Å and all at 6.92 Å", "energy_meV_per_magnetic_atom": 2.1}, {"order": "spins opposed in all of the U–U pairs at 6.73 Å, half at 6.78 Å and none at 6.92 Å", "energy_meV_per_magnetic_atom": 4.4}]}, "structure": {"cell": {"a": 6.729, "b": 11.766, "c": 6.924, "beta": 109.02}, "sites": [["Li", "4g", 0, 0.1654, 0], ["U", "2c", 0, 0, 0.5], ["Zr", "4h", 0, 0.3349, 0.5], ["Se", "4i", 0.2671, 0, 0.2487], ["Se", "8j", 0.2442, 0.3236, 0.2522]], "relaxed_in": "r²SCAN", "starting_structure": "a calculated one from the Alexandria database"}, "ground_state": {"method": "r²SCAN", "program": "dft", "energy_above_hull_meV_per_atom": 36}, "notes_on_the_results": {"notes": ["By their coarse meshes of k-points, the list's energies can be several meV off.", "The magnetic order is undecided, since the lowest states are too close to rank with confidence. One of them has a net moment of 3.5 μB per formula unit, and the values are for another. Spins are parallel out to 6.78 Å, and opposed in all of the U–U pairs at 6.92 Å and in all at 7.93 Å. The spins form alternating (001) layers, 6.5 Å apart. With its spins parallel, the net moment is 3.50 μB per formula unit, which counts the spin outside the spheres too.", "This is the lowest state found from seven collinear starts. The list's distances and energies, per U, are from rougher runs with fewer k-points, on the structure relaxed from parallel spins. With the full k-points, and relaxed only where that promised a gain, this state lies 0.9 meV per U below parallel spins. Relaxing this order promised next to no gain, so its structure is the one to which the parallel start relaxed. The list leaves out further states, from +4.7 up."]}}